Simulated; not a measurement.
{"formula": "BiPt2O4", "space_group": "I4_1/a", "property": "orbital make-up of the electronic states", "method": {"name": "r²SCAN, with Löwdin's projections of the states", "program": "our DFT code", "known_error": "In our tests on 61 crystals, our DFT code and VASP agreed within 0.05 eV on a centre and 1 point on a share nine times in ten, but another choice of orbitals often changes a share by 10 to 60% of itself, and typically moves a centre by 0.1 eV, or by 0.3 for an early metal's d and 0.7 for a metal's p."}, "notes": ["Our DFT code projects the states on free atoms' orbitals, made orthogonal by Löwdin's method, and our own script averages over energy, so counts and shares are approximate.", "A shell's centre is the mean energy of the middle 80% of its filled states, over all its element's atoms, and its marks are the means around their 10% and 90% points. Its count includes its share of the bonds, so a formally empty shell has one too.", "What a shell has below the lowest energy that is counted, as in the 2s bands of N, O and F, is left out, so its count can be short.", "Energies are from the Fermi level, and states are counted down to −12 eV, or −17 for Bi 6s. A shell may have gaps between its marks, so its centre is a mean and needn't be a level. Weight in a distant band can pull a mark far out, and the centre too.", "Densities of states are of both spins, and are converged to about 5%, except beside narrow peaks and in dips. Those at the Fermi level are averaged over about 0.1 eV, so beside a steep edge they take in its tail.", "The rest of the states lies in shells that aren't named, such as most elements' outer s, or in no orbital, as between the atoms. Most metals' empty p shells aren't projected on, so their neighbours' counts and shares take in part of that weight.", "These states are calculated without spin–orbit coupling, which would split Bi 6p and Pt 5d."], "caution": "The crystal's structure or ground state is in some doubt; see the notes after the results.", "values": {"filled_shells": {"Bi 6s": {"electrons_per_atom": 1.8, "centre_eV": -9.5, "lower_mark_eV": -11.2, "upper_mark_eV": -2.6}, "Bi 6p": {"electrons_per_atom": 1.3, "centre_eV": -5.07, "lower_mark_eV": -7.5, "upper_mark_eV": -1.4}, "Pt 5d": {"electrons_per_atom": 8.2, "centre_eV": -3.22, "lower_mark_eV": -6.9, "upper_mark_eV": -1.0}, "O 2p": {"electrons_per_atom": 4.9, "centre_eV": -4.75, "lower_mark_eV": -7.5, "upper_mark_eV": -1.5}}, "states_at_the_fermi_level_per_eV_per_atom": 0.31, "mean_states_per_eV_per_atom_in_ranges_from_the_fermi_level": {"−1.5 to 0 eV": 0.56, "−0.3 to 0 eV": 0.33, "0 to 0.3 eV": 0.29, "0 to 1.5 eV": 0.095}, "shares_at_the_fermi_level_percent": {"Pt 5d": 48, "O 2p": 41, "Bi 6s": 5, "Bi 6p": 1, "the rest": 5}, "states_at_the_fermi_level_per_eV_per_atom_of_its_element": {"Bi 6s": 0.11, "Bi 6p": 0.03, "Pt 5d": 0.52, "O 2p": 0.22}}, "structure": {"origin_choice": 2, "cell": {"a": 5.921, "c": 10.177}, "sites": [["Bi", "4a", 0, 0.25, 0.125], ["Pt", "8d", 0, 0, 0.5], ["O", "16f", 0.1585, 0.0493, 0.3264]], "relaxed_in": "r²SCAN", "starting_structure": "a calculated one, made by putting other elements into a structure from the Materials Project or the Crystallography Open Database and relaxing it with the learned potential PET-OMat"}, "ground_state": {"method": "r²SCAN", "program": "our DFT code", "energy_above_hull_meV_per_atom": 0, "magnetic_order": "none"}, "notes_on_the_results": {"notes": ["Within 1.5 eV of the Fermi level the density of states, per eV and atom and averaged over about 0.1 eV, is highest (1.20) at the lower end of that range. Unaveraged, it is under 0.002, as in a gap or a very light band, from about +0.52 to +1.47 eV.", "The remaining notes are on the crystal's structure and ground state.", "Learned potentials relaxed some other structures of this formula and put them higher, and DFT didn't calculate them, so one may still be lower."]}, "run_times": {"this_property": ["Our DFT code, r²SCAN single point with density of states (14 atoms, 7×7×7 k-mesh, 13×13×13 k-mesh for the density of states): 29 s on 16 vCPUs (AMD EPYC)."]}}